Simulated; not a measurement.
{"material": "A free film of θ (C2/m) Al2O3 with (010) faces, 10 layers of cations thick, at its crystal's own lattice, with 3 × (HF taken up) on each face of the cell", "series": ["A free film of θ (C2/m) Al2O3 with (010) faces, 10 layers of cations thick, at its crystal's own lattice, with both faces ended alike. What changes is the ending."], "method": "Plane-wave PAW DFT in VASP 6.6.1, with static nuclei and a 600 eV cutoff, on a neutral periodic film of Al40O60F6H6 with 14 Å of vacuum and a dipole correction. It was cut from the crystal's r²SCAN+rVV10 structure (indexed on a cell of 11.771, 2.904 and 5.610 Å at 90.0°, 104.0° and 90.0°), with a face of 5.610 × 11.747 Å at 76.4°. Energies are on a 2×1 k-mesh that is shifted off Γ. Levels are on a 2×2 one with Γ, which can miss a band's edge, and so are HSE06's energies, as differences from r²SCAN+rVV10's. One-shot HSE06 is HSE06's energy and levels on r²SCAN+rVV10's orbitals, without self-consistency. There is no vibrational energy, substrate or electrode. The learned potential PET-MAD, with an electrostatic term of ours, relaxed 1889 arrangements of a face on 4 cuts of the crystal, with the inside held, and then 112 whole films. It also relaxed 1 start made from the forms that like films take at another thickness or strain, in a smaller cell or in a like compound. With steps from PET-MAD, r²SCAN+rVV10 relaxed 10 structures, and this is the lowest that keeps the phase. The others ended +0.00, +0.05, +0.13, +0.14, +0.14, +0.20, +0.28, +0.30 and +0.30 eV from it. No larger cell was searched, and no other phase unless this film or a like one fell into it. Every atom was free, with no symmetry. The other functionals' values are single points on that structure and on its crystal's. By our own marks, a film keeps its phase if at most a twentieth of its middle layers' bonds break, as few are new, and as vectors they lie within 0.35 Å of the crystal's on average. A bond that moves by over 1.2 Å counts as broken.", "known_errors": ["We have no measured energy for this sort of ending.", "The crystals' ionisation energies in HSE06, one-shot or self-consistent, against 9 from photoemission on oxides and GaN: 7% off on average (our mark is 10%), and 3 are too large in size; the changes between them are 71% off (mark 50%), and 24 of 27 go the right way. This missed our marks.", "A search with twice the effort, from another seed, found a lower form, by over 0.02 J/m², in 3 of 34 films with an ending or moved ions that keep their phase. The largest gain was 0.09 J/m², or 8% of their mean surface energy.", "The records give the forms so found, but a film with no such start may have missed as much.", "With hydrogen on the faces, the levels depend on which of several nearly tied arrangements is lowest. In 33 of our first 94 watered films with several forms, those within 0.1 eV of each other differed by over 0.5 eV in the vacuum's step, and by up to 1.9 eV, or 30% of an ionisation energy.", "In PBEsol, Quantum ESPRESSO's energies for each area differ from VASP's by 1.1% on average, in 82 of our bare films.", "On average over the 27 of our bare Al2O3 films that had both, one-shot HSE06 differs from self-consistent HSE06 by 0.2% in the energy for each area, +0.06 eV (+0.8%) in the ionisation energy and -0.01 eV (-0.2%) in the gap."], "doubts": ["Some of these results are doubtful; see the notes after them."], "thickness_at_the_crystal's_density_nm": 1.45, "r²SCAN+rVV10_phase": "Of the 120 bonds that its middle has as cut, it has broken 0, and it has made 0 new. As vectors they lie 0.04 Å from the crystal's. The coordination there is 4.9. So it keeps its phase.", "energies": {"about": "The film's energy over that of its crystal and the gases, for the area of its two faces, so it's their mean. The cell takes up 6 HF, as free molecules at 0 K.", "surface_energy_J_per_m2": {"r²SCAN+rVV10": 0.29, "r²SCAN": 0.133, "PBEsol": 0.161, "LDA": 0.161, "one-shot HSE06": 0.089, "spread_as_percent_of_the_main_value": 69}, "the_compound's_usual_phase": "α (corundum, R-3c)", "the_film's_energy_over_that_phase's_crystal_and_the_gases_meV_per_cation": {"r²SCAN+rVV10": 134.8, "r²SCAN": 81.2, "PBEsol": 126.9, "LDA": 159.9, "one-shot HSE06": 63.0}, "its_own_crystal's_part_of_that_meV_per_cation": {"r²SCAN+rVV10": 76.9, "r²SCAN": 54.6, "PBEsol": 94.7, "LDA": 127.8, "one-shot HSE06": 45.1}, "coverage": "4.68 × (HF taken up) per nm²", "energy_of_the_change_from_the_bare_film_eV": {"for": "each (HF taken up)", "r²SCAN+rVV10": -2.471, "r²SCAN": -2.368, "PBEsol": -2.144, "LDA": -2.468, "one-shot HSE06": -2.173, "methods_agree_on_the_sign": "yes"}}, "r²SCAN+rVV10_stress": {"about": "The film's stress beyond its crystal's, as the mean of its two faces. It's positive where a face would shrink, and x is along the cell's first axis.", "surface_stress_N_per_m": {"xx": -0.89, "yy": -1.03, "xy": -0.1}}, "levels_eV": {"the_top's_vacuum_over_the_bottom's": {"r²SCAN+rVV10": 0.0, "r²SCAN": 0.0, "PBEsol": 0.0, "LDA": 0.0}, "about_the_edges": "Against the vacuum beside each face. The film's own edges are its last filled and first empty levels, wherever in the film they lie. The crystal's edges are those of the bulk, placed by the mean potential at the middle layers' cations, so they leave out surface states and confinement.", "the_film's_own_edges": {"r²SCAN+rVV10": {"top": {"ionisation_energy": 7.87, "electron_affinity": 2.59}, "bottom": {"ionisation_energy": 7.87, "electron_affinity": 2.59}, "gap": 5.28}, "one-shot HSE06": {"top": {"ionisation_energy": 8.72, "electron_affinity": 2.41}, "bottom": {"ionisation_energy": 8.72, "electron_affinity": 2.41}, "gap": 6.31}}, "the_crystal's_edges": {"r²SCAN+rVV10": {"top": {"ionisation_energy": 7.87, "electron_affinity": 2.3}, "bottom": {"ionisation_energy": 7.87, "electron_affinity": 2.3}, "gap": 5.56}, "one-shot HSE06": {"top": {"ionisation_energy": 8.71, "electron_affinity": 2.14}, "bottom": {"ionisation_energy": 8.71, "electron_affinity": 2.14}, "gap": 6.57}}, "change_in_the_crystal's_ionisation_energy_from_the_bare_film_as_the_faces'_mean": {"r²SCAN+rVV10": -0.63, "one-shot HSE06": -0.63, "methods_agree_on_the_sign": "yes"}}, "r²SCAN+rVV10_structure": {"about": "Coordinations are Hoppe's effective ones, with their weighted bond lengths. An anion's charge is Bader's, with its hydrogens'. A face's anions are those down to 1.2 Å under its outer layer of cations.", "space_group_within_0.05_A": "P-1", "its_cut_leaves_two_like_faces": true, "the_crystal": {"coordination": 4.9, "bond_A": 1.85, "bader_charge_e": 2.5, "anions": ["4 O on 3 cations at 1.81 Å, -1.66 e", "2 O on 4 cations at 1.93 Å, -1.68 e"]}, "layers_of_cations_from_the_top": {"coordination": [4.3, 4.7, 4.9, 4.9, 4.9, 4.9, 4.9, 4.9, 4.7, 4.3], "bond_A": [1.784, 1.825, 1.845, 1.849, 1.849, 1.849, 1.849, 1.845, 1.825, 1.784], "bader_charge_e": [2.5, 2.5, 2.5, 2.5, 2.5, 2.5, 2.5, 2.5, 2.5, 2.5]}, "each_face's_anions_and_any_foreign_ones_inside": {"top": ["2 F on 1 cation at 1.66 Å, -0.86 e", "1 F on 2 cations at 1.83 Å, -0.89 e", "1 O on 2 cations at 1.71 Å, -1.63 e", "5 O on 3 cations at 1.82 Å, -1.66 e", "3 OH on 2 cations at 1.85 Å, -0.83 e"], "bottom": ["2 F on 1 cation at 1.66 Å, -0.86 e", "1 F on 2 cations at 1.83 Å, -0.89 e", "1 O on 2 cations at 1.71 Å, -1.63 e", "5 O on 3 cations at 1.82 Å, -1.66 e", "3 OH on 2 cations at 1.85 Å, -0.84 e"]}, "cell_A": [[5.61, 0.0, 0.0], [2.755, 11.42, 0.0], [0.0, 0.0, 31.6]], "fractional_positions": {"F": "0.5269 0.4855 0.7778; 0.8893 0.7656 0.7613; 0.5481 0.3359 0.7211; 0.4524 0.6646 0.2789; 0.1110 0.2348 0.2388; 0.4745 0.5149 0.2222", "H": "0.2852 0.9677 0.7608; 0.5115 0.6904 0.7520; 0.9760 0.1870 0.7086; 0.0244 0.8134 0.2914; 0.4893 0.3100 0.2480; 0.7152 0.0327 0.2393", "O": "0.2069 0.9318 0.7392; 0.6867 0.0013 0.7300; 0.4746 0.6578 0.7255; 0.2630 0.4935 0.6866; 0.7467 0.5004 0.6854; 0.9184 0.1628 0.6822; 0.0646 0.8350 0.6809; 0.3788 0.1811 0.6807; 0.6172 0.8191 0.6804; 0.2653 0.9944 0.6411; 0.7354 0.0064 0.6387; 0.8980 0.6681 0.6379; 0.1036 0.3296 0.6375; 0.4413 0.6594 0.6354; 0.5637 0.3380 0.6336; 0.2381 0.5038 0.5927; 0.9530 0.1587 0.5926; 0.6072 0.8261 0.5919; 0.0503 0.8409 0.5919; 0.7636 0.4958 0.5917; 0.3930 0.1739 0.5914; 0.2638 0.9943 0.5469; 0.8929 0.6738 0.5460; 0.7375 0.0062 0.5460; 0.1075 0.3265 0.5457; 0.4465 0.6612 0.5455; 0.5546 0.3386 0.5447; 0.2370 0.5049 0.5005; 0.6074 0.8274 0.5002; 0.9496 0.1603 0.5002; 0.0507 0.8402 0.4999; 0.3929 0.1731 0.4998; 0.7634 0.4955 0.4996; 0.4458 0.6619 0.4553; 0.5539 0.3393 0.4545; 0.8928 0.6740 0.4544; 0.2628 0.9942 0.4540; 0.1074 0.3267 0.4540; 0.7365 0.0061 0.4532; 0.6074 0.8265 0.4087; 0.2367 0.5047 0.4084; 0.9500 0.1596 0.4081; 0.3931 0.1744 0.4081; 0.0474 0.8417 0.4074; 0.7623 0.4967 0.4073; 0.4367 0.6624 0.3664; 0.5590 0.3411 0.3646; 0.8969 0.6709 0.3625; 0.1023 0.3324 0.3622; 0.2650 0.9940 0.3613; 0.7350 0.0060 0.3589; 0.3831 0.1813 0.3197; 0.6217 0.8193 0.3193; 0.9357 0.1655 0.3192; 0.0820 0.8376 0.3179; 0.2538 0.5000 0.3146; 0.7375 0.5069 0.3134; 0.5258 0.3427 0.2745; 0.3137 0.9991 0.2701; 0.7935 0.0686 0.2608", "Al": "0.9191 0.8770 0.7308; 0.5087 0.4974 0.7254; 0.6717 0.0883 0.6866; 0.3167 0.9009 0.6861; 0.6542 0.6621 0.6777; 0.3554 0.3353 0.6758; 0.2071 0.5849 0.6408; 0.7955 0.4141 0.6391; 0.1611 0.1565 0.6385; 0.8413 0.8430 0.6378; 0.2947 0.9105 0.5937; 0.7059 0.0908 0.5925; 0.6582 0.6578 0.5903; 0.3427 0.3419 0.5893; 0.2047 0.5903 0.5468; 0.1609 0.1567 0.5461; 0.8403 0.8436 0.5460; 0.7958 0.4099 0.5457; 0.2950 0.9097 0.5004; 0.6597 0.6586 0.5004; 0.3407 0.3418 0.4996; 0.7054 0.0908 0.4996; 0.2046 0.5906 0.4543; 0.1601 0.1568 0.4541; 0.8395 0.8437 0.4539; 0.7957 0.4102 0.4532; 0.6577 0.6585 0.4107; 0.3421 0.3427 0.4097; 0.2944 0.9096 0.4075; 0.7056 0.0900 0.4064; 0.1590 0.1575 0.3622; 0.8393 0.8439 0.3615; 0.2049 0.5864 0.3609; 0.7932 0.4156 0.3592; 0.6451 0.6651 0.3242; 0.3461 0.3384 0.3223; 0.6836 0.0995 0.3139; 0.3287 0.9121 0.3135; 0.4919 0.5030 0.2746; 0.0812 0.1234 0.2692"}}, "notes_on_the_results": {"doubts": ["It was cut through a plane of cations, which left at least one face grooved or stepped, with its outer plane only partly filled. Its layers here are equal groups of cations in order of their heights as cut, and one may span two planes. Its faces have since rearranged, and a cation has moved by 1.8 Å.", "The bare film that its change counts from lies on another cut of the crystal, so that change includes rearranging the film from one cut to the other."]}, "run_times": ["a crystal's r²SCAN+rVV10 relaxation in VASP, with steps from PET-MAD (10 atoms): 394 s on 16 vCPUs (Intel Xeon).", "a search of the faces with the learned potential PET-MAD, 12 runs (100 to 112 atoms): 148 to 1,252 s each on 16 vCPUs (AMD EPYC, Intel Xeon).", "a film's r²SCAN+rVV10 relaxation in VASP, with steps from PET-MAD, 21 runs (100 to 112 atoms): 634 to 2,222 s each on 32 vCPUs (AMD EPYC, Intel Xeon).", "relaxations with the learned potential PET-MAD, 7 runs (100 to 112 atoms): 36 to 67 s each on 8 vCPUs (AMD EPYC, Intel Xeon).", "a film's single points in VASP, in r²SCAN+rVV10, r²SCAN, PBEsol and the LDA, with Bader's charges by critic2, 2 runs (100 to 112 atoms): 1,699 to 2,098 s each on 32 vCPUs (AMD EPYC, Intel Xeon).", "a film's one-shot HSE06 single point in VASP, after one in r²SCAN+rVV10, 2 runs (100 to 112 atoms): 1,088 to 1,493 s each on 32 vCPUs (Intel Xeon).", "a crystal's single points in VASP, in r²SCAN+rVV10, r²SCAN, PBEsol and the LDA, with Bader's charges by critic2, 2 runs (10 atoms): 185 to 403 s each on 8 vCPUs (AMD EPYC).", "a crystal's one-shot HSE06 single point in VASP, after one in r²SCAN+rVV10, 3 runs (10 atoms): 99 to 435 s each on 8 vCPUs (AMD EPYC).", "a crystal's single points in VASP, in r²SCAN+rVV10, r²SCAN, PBEsol and the LDA, with Bader's charges by critic2 (10 atoms): 132 s on 16 vCPUs (AMD EPYC).", "a crystal's r²SCAN+rVV10 relaxation in VASP, with steps from PET-MAD (10 atoms): 409 s on 8 vCPUs (AMD EPYC).", "a molecule's r²SCAN+rVV10 relaxation in VASP, and its single points in the other functionals (2 atoms): 496 s on 16 vCPUs (AMD EPYC)."]}